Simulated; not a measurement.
{"formula": "Ca2MgCl6", "space_group": "C2/m", "property": "refractive index and optical absorption", "method": {"name": "r²SCAN+rVV10 by independent particles, moved to HSE06's gap, without excitons, local fields, phonons or spin–orbit coupling", "program": "dft", "known_error": "In our tests on 54 crystals with direct gaps over 1.2 eV, it missed the refractive index measured below the gap by 3% on average, while Abbe numbers were about a quarter too high, and absorption near the edge was often only half the measured."}, "notes": ["Local fields would lower the index and the absorption most for light polarised perpendicular to its layers. In our tests on four layered semiconductors, that index less the one within the layers was 0.2 to 0.6 too high, so a large birefringence may be half the real one, and a small one many times too small or of the wrong sign.", "The onsets rest on HSE06's gap, which is too narrow in such halides, and leave out excitons, which lower a real edge and so take back part of that error. In our tests on five, that gap lay from 1.5 eV under the measured edge of absorption to 0.3 above it.", "The remaining notes are on the crystal's structure and ground state.", "The gap of a halide in r²SCAN+rVV10 is typically 25 to 35% too narrow, by our tests."], "caution": "The crystal's structure or ground state is in some doubt; see the notes after the results.", "values": {"refractive_index_at_long_wavelengths": 1.68, "electronic_permittivity": 2.83, "refractive_index_at_589_nm": 1.7, "refractive_index_at_589_nm_by_polarisation": {"at 34° from a": 1.68, "along b": 1.71, "at 44° from c": 1.72}, "birefringence_at_long_wavelengths": 0.04, "birefringence_at_589_nm": 0.043, "abbe_number": 47, "onset_of_direct_absorption_at_1_per_μm_eV": 6.68, "onset_above_band_gap_eV": 0.15, "onset_of_direct_absorption_at_10_per_μm_eV": 7.32, "direct_absorption_at_589_nm_per_μm": 0, "efficiency_of_an_ideal_solar_cell_0.5_μm_thick_by_direct_absorption_percent": 0.0}, "structure": {"cell": {"a": 13.408, "b": 3.913, "c": 9.025, "beta": 100.46}, "sites": [["Ca", "4i", 0.331, 0, 0.6785], ["Mg", "2a", 0, 0, 0], ["Cl", "4i", 0.0259, 0, 0.2797], ["Cl", "4i", 0.3107, 0, 0.3704], ["Cl", "4i", 0.3731, 0, 0.9854]], "relaxed_in": "r²SCAN+rVV10", "starting_structure": "a calculated one from the Alexandria database"}, "ground_state": {"method": "r²SCAN+rVV10", "program": "dft", "energy_above_hull_meV_per_atom": 41, "magnetic_order": "none"}, "notes_on_the_results": {"notes": ["Every transition is moved up by 0.74 eV, which makes the least direct gap 6.53 eV, as in HSE06. That is also its band gap.", "The transition across r²SCAN+rVV10's least direct gap, at Γ, is allowed: its Kane energy 2|p|²/m is 1.57 eV, as a mean over polarisations.", "Some polarisation reaches 1 per μm at 6.55 eV, and at 6.96 eV all of them do, a spread of 0.41 eV. The first polarisation lies at 18° from a and the last along b, 90° apart.", "Up to 14 eV, the mean ε₂, smoothed by 0.1 eV, has a peak of 5.2 at 10.1 eV.", "The remaining notes are on the crystal's structure and ground state.", "Started from a learned potential's guess instead, DFT relaxes the crystal into another form, with space group C2/m and 25.58 Å³ per atom, which is 4 meV per atom lower."]}, "run_times": {"this_property": ["HSE06 single point with band energies (9 atoms, 24 k-points, bands at 4 k-points): 13 s on 16 vCPUs (Intel Xeon).", "r²SCAN+rVV10 single point with independent-particle optics (9 atoms, 96 k-points, 48-point k-mesh for the optics, 92 bands, k·p interpolation between the k-points): 2.0 min on 4 vCPUs (Intel Xeon).", "r²SCAN+rVV10 single point with independent-particle optics (9 atoms, 96 k-points, 1 k-point for the optics, 37 empty bands): 32 s on 4 vCPUs (Intel Xeon).", "Together these used 14 vCPU-minutes."]}}